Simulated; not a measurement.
{"formula": "Ca7Au3", "space_group": "P6_3mc", "property": "relaxed structure and formation energy", "method": {"name": "r²SCAN", "program": "dft", "known_error": "On alloys and other crystals with few anions or none in our tests, it missed measured formation enthalpies by 0.05 eV per atom and volumes by 1.5% on average. Its competing phases and elements may have used any of our builds. Put on one zero, their energies agreed within 0.13 meV per atom in nine of ten, but about one magnetic run in fifty ended in another state."}, "notes": ["A learned potential took the relaxation's first steps, and DFT finished it. No distortion of lower symmetry was looked for, except any that an order of spins or orbitals brings, so the crystal may be unstable against one.", "The values with spin–orbit coupling rest on a further run, with no atom moved. All the others leave it out.", "The hull is built from a list of measured and predicted phases of these elements, in the same method. Most of those were relaxed by a learned potential and then loosely by DFT, which in a few left the potential's cell as it was.", "In our tests the cohesive energies of 22 transition metals missed by 0.4 eV per atom on average, and a compound carries its elements' errors in proportion.", "The states at the Fermi level are averaged over about 0.1 eV.", "A label such as Ca1 counts that element's sites, in the structure's order.", "The formation energy is relative to fcc Ca and fcc Au."], "values": {"formation_energy_eV_per_atom": -0.592, "energy_above_hull_meV_per_atom": 2, "cohesive_energy_eV_per_atom": 3.08, "band_gap_eV": 0.0, "states_at_fermi_level_per_eV_per_atom": 0.64, "unenhanced_sommerfeld_coefficient_mJ_per_K2_per_mol_of_atoms": 1.51, "density_g_per_cm3": 4.64, "volume_Å3_per_atom": 31.19, "magnetic_order": "none", "formation_energy_with_spin_orbit_eV_per_atom": -0.601, "band_gap_with_spin_orbit_eV": 0.0, "states_at_fermi_level_with_spin_orbit_per_eV_per_atom": 0.67, "dimensions_of_bonding": 3, "is_polar": true, "nearest_neighbours_Å": {"Ca–Au": 2.98}, "neighbours": {"Ca1": "3 Au at 2.98 Å and 3 Ca at 3.74 Å", "Ca2": "3 Au at 3.04 Å and 11 Ca at 3.84 to 4.03 Å [1 more Au at 3.98 Å]", "Ca3": "4 Au (2 at 3.04 and 2 at 3.66 Å, the nearest two 96° apart) and 10 Ca at 3.64 to 3.95 Å", "Au": "8 Ca (1 at 2.98, 5 at 3.04 and 2 at 3.66 Å)"}, "lowest_mixture_of_other_formulas": [{"formula": "Ca5Au2", "space_group": "C2/c", "share_of_atoms": 0.84, "formation_energy_eV_per_atom": -0.573, "structure_is_from": "the Materials Project"}, {"formula": "Ca5Au3", "space_group": "I4/mcm", "share_of_atoms": 0.16, "formation_energy_eV_per_atom": -0.71, "structure_is_from": "the Materials Project"}], "energy_above_that_mixture_meV_per_atom": 2}, "measured": ["Measured on Ca7Au3 (Pbca): volume 31.17 Å³/atom (diffraction)."], "structure": {"cell": {"a": 10.407, "c": 6.651}, "sites": [["Ca", "2b", "1/3", "2/3", 0], ["Ca", "6c", 0.1261, 0.8739, 0.21], ["Ca", "6c", 0.4592, 0.5408, 0.5161], ["Au", "6c", 0.1882, 0.8118, 0.7847]], "relaxed_in": "r²SCAN", "before_relaxation": {"source": "a calculated one from the Open Quantum Materials Database", "space_group": "P6_3mc", "cell": {"a": 10.39, "c": 6.667}, "sites": [["Ca", "2b", "1/3", "2/3", 0], ["Ca", "6c", 0.126, 0.874, 0.2023], ["Ca", "6c", 0.4595, 0.5405, 0.5063], ["Au", "6c", 0.1887, 0.8113, 0.778]]}}, "notes_on_the_results": {"notes": ["Another structure of this formula, one built by analogy with a form of Sr₇Pt₃, in space group Pnma, lies 4 meV per atom below the crystal, which counts as a tie, and has nearly the same volume.", "Another structure of this formula, a measured one (COD 1510484) in space group Pbca, lies 2 meV per atom below the crystal, which counts as a tie, and has nearly the same volume.", "The relaxed crystal is itself among the listed phases, one built by analogy with a form of Eu₇Au₃.", "No lower state came from starting with parallel or opposed spins."]}, "run_times": {"relaxation_and_ground_state": ["The learned potential PET-MAD, first guess at the structure, which DFT may not use (20 atoms): 13 s on 4 vCPUs (AMD EPYC).", "r²SCAN single point, 2 runs (20 atoms): 50 s (96 k-points, light settings) and 5.4 min (36 k-points, spin-polarised) on 4 vCPUs (Intel Xeon).", "r²SCAN single point, 11 runs (20 atoms): from 22 s to 80 s (both of those: 96 k-points, spin-polarised, light settings) on 16 vCPUs, summing to 8.4 min.", "r²SCAN relaxation (20 atoms, 96 k-points, 4 steps): 29 s on 16 vCPUs (Intel Xeon).", "r²SCAN single point with band energies (20 atoms, 96 k-points, bands at 68 k-points): 73 s on 16 vCPUs (Intel Xeon).", "r²SCAN single point with density of states (20 atoms, 45 k-points, 360-point k-mesh for the density of states): 40 s on 16 vCPUs (Intel Xeon).", "r²SCAN+SOC single point with density of states (20 atoms, 45 k-points, 360-point k-mesh for the density of states): 3.3 min on 16 vCPUs (Intel Xeon).", "Together these used 4.2 vCPU-hours."]}}